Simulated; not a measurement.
{"formula": "MnO", "space_group": "Fm-3m", "property": "the band gap in the modified Becke–Johnson potential, a semilocal stand-in for a hybrid", "method": {"name": "the mBJ potential, starting from the crystal as relaxed in r²SCAN+U (U = 1.7 eV on Mn)", "program": "VASP 6.6.1", "run_in": "mBJ", "in_general": "Tran and Blaha's potential (2009) is made for gaps. It is self-consistent on the ground state's structure and magnetic order, without spin–orbit coupling. In our tests against measured gaps, it erred by 0.2 eV without bias for 29 common s–p semiconductors, where r²SCAN was 0.55 too low. mBJ averaged 0.7 too low for wide-gap insulators, 0.4 for empty d shells and 1.3 for copper(I). Open d shells can be far off. VASP gives the potential and its levels, and our own scripts find the band edges.", "caveats": ["The authors of mBJ fitted its two parameters to the measured band gaps of 23 solids, and this crystal may have been among them."]}, "structure": {"cell": {"a": 4.442}, "sites": [["Mn", "4a", 0, 0, 0], ["O", "4b", 0.5, 0.5, 0.5]], "relaxed_in": "r²SCAN+U (U = 1.7 eV on Mn)", "starting_structure": "a measured one from the Crystallography Open Database"}, "values": {"band_gap_in_mBJ_in_eV": 2.83, "excess_of_the_least_direct_gap_over_the_band_gap_in_mBJ_in_eV": 0.37}, "notes_on_the_results": {"notes": ["Band gap in mBJ, by VASP, on the structure and in the magnetic order that r²SCAN+U gave: 2.83 eV, indirect. The least direct gap is 3.20 eV. That is in the zone of the magnetic cell, which is twice as large as the crystal's primitive cell and folds its bands.", "The potential's strength c, which follows from the cell's mean of |∇ρ|/ρ, is 1.39. Becke and Johnson's own potential has c = 1.", "Band gap in r²SCAN+U itself, by our DFT code in the ground state: 2.09 eV, indirect.", "Moments within atomic spheres in mBJ: Mn 4.30 μB (r²SCAN+U has 4.25)."]}, "run_times": {"this_calculation": ["VASP, mBJ ground state and band-edge search, including its r²SCAN start (4 atoms, 196 k-points, spin-polarised): 71 s on 16 vCPUs (AMD EPYC)."]}}